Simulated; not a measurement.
{"formula": "Hf2Fe2Ir2ZnAl", "space_group": "P-4m2", "property": "plasma frequency and Fermi velocity", "method": {"name": "r²SCAN", "program": "The DFT code and BoltzTraP2 26.3.1", "known_error": "In our tests on 28 metals, its plasma frequencies missed the measured ones by 13% in the median and were mostly too high, most of all in the magnets Fe and FeSn, at 1.7 and 2.6 times the measured."}, "notes": ["BoltzTraP2 interpolated the bands from 216 irreducible k-points. The sums over the Fermi surface are at 300 K, without spin–orbit coupling. The plasma frequency is Drude's, unscreened. All electrons are taken to have one mean free path λ, which isn't calculated. Correlations that make electrons heavier are left out.", "These are the figures of the magnetic order that is given, and can change much with that order.", "The remaining notes are on the crystal's structure and ground state.", "r²SCAN puts the magnetic metals Cr, Fe and Co too low in energy beside many of their compounds, so one that has been made can seem unstable, most of all where that element is among its competing phases.", "r²SCAN can give a metal moments that are too large, or that the real one lacks, and can choose the wrong order."], "values": {"plasma_frequency_eV": 3.36, "rms_fermi_velocity_1e5_m_per_s": 5.34, "resistivity_times_mean_free_path_1e-16_ohm_m2": 24.8, "lowest_plasma_frequency_eV": 0.98, "highest_plasma_frequency_eV": 4.06, "resistivity_times_mean_free_path_along_best_axis_1e-16_ohm_m2": 17.5, "resistivity_times_mean_free_path_along_worst_axis_1e-16_ohm_m2": 153}, "structure": {"cell": {"a": 4.471, "c": 6.041}, "sites": [["Hf", "1a", 0, 0, 0], ["Hf", "1c", 0.5, 0.5, 0.5], ["Fe", "2g", 0, 0.5, 0.251], ["Ir", "2g", 0, 0.5, 0.7409], ["Zn", "1b", 0.5, 0.5, 0], ["Al", "1d", 0, 0, 0.5]], "relaxed_in": "r²SCAN", "starting_structure": "a calculated one from the Open Quantum Materials Database"}, "ground_state": {"method": "r²SCAN", "program": "dft", "energy_above_hull_meV_per_atom": 146, "magnetic_order": "antiferromagnetic"}, "notes_on_the_results": {"notes": ["The plasma frequency is 4.06 eV in the ab plane and 0.98 along c, with a root mean square of 3.36. On their own k-mesh, these sums have 0.23 states per eV and atom at the Fermi level.", "The resistivity times λ is 17.5 × 10⁻¹⁶ Ω m² in the ab plane and 153 along c, with a harmonic mean of 24.8."]}, "run_times": {"this_property": ["r²SCAN single point with band energies, 5 runs (16 atoms, 384 k-points, spin-polarised): from 36 s (bands at 98 k-points) to 3.3 min (bands at 320 k-points) on 16 vCPUs, summing to 9.6 min.", "BoltzTraP2, band interpolation and Boltzmann transport, 3 runs (16 atoms, 14 bands): from 5 s (45 irreducible k-points) to 11 s (216 irreducible k-points) on 4 vCPUs (AMD EPYC), summing to 21 s.", "Together these used 2.6 vCPU-hours."]}}